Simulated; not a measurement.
{"formula": "In4Sn3O12", "space_group": "P1", "property": "Raman spectrum", "method": {"name": "harmonic modes at Γ, from force constants, Born charges and Raman tensors by perturbation theory in r²SCAN, with Placzek's formula for a powder's areas at 532 nm and 300 K, off resonance", "program": "The DFT code, with our own scripts for the modes, their symmetries and their areas", "known_error": "In our tests on 40 insulators, half of 110 measured Raman lines were met within 1.4%, and nine in ten within 7%; the line of largest area was the one that is measured strongest in 8 of 10 crystals (whose spectra we took from memory), and no efficiency was set against a measured one."}, "notes": ["Strongest means of largest area. Widths aren't calculated, and a narrow line may stand taller.", "Only a few kinds of bond are examined in naming a mode's motion, so it may also stretch others.", "Polar modes are given at their transverse frequencies, with only the Raman area that is scattered within about 15 cm⁻¹ of those. Their longitudinal and oblique waves scatter at other frequencies, and are left out of the lines, the total and the shares.", "Stability away from Γ wasn't calculated.", "The values leave out spin–orbit coupling.", "The remaining notes are on the crystal's structure and ground state.", "The gap of an oxide of Zn, Cd, In or tetravalent Sn in r²SCAN is often half the real one."], "caution": "Some of these results are doubtful; see the notes after them.", "structure": {"cell": {"a": 6.214, "b": 6.28, "c": 12.418, "alpha": 99.69, "beta": 99.26, "gamma": 99.4}, "sites": [["In", "1a", 0, 0, 0], ["In", "1a", 0.0014, 0.0001, 0.5053], ["In", "1a", 0.0874, 0.2599, 0.2806], ["In", "1a", 0.2528, 0.5538, 0.0445], ["In", "1a", 0.5366, 0.1795, 0.6495], ["In", "1a", 0.7051, 0.4706, 0.9129], ["In", "1a", 0.7098, 0.4728, 0.4164], ["In", "1a", 0.79, 0.7312, 0.6952], ["Sn", "1a", 0.0821, 0.2639, 0.7804], ["Sn", "1a", 0.2546, 0.5438, 0.5466], ["Sn", "1a", 0.3961, 0.8681, 0.8461], ["Sn", "1a", 0.3989, 0.8659, 0.3477], ["Sn", "1a", 0.5314, 0.1893, 0.147], ["Sn", "1a", 0.7909, 0.7311, 0.1917], ["O", "1a", 0.0806, 0.9118, 0.2917], ["O", "1a", 0.0861, 0.9382, 0.8072], ["O", "1a", 0.2168, 0.2991, 0.6443], ["O", "1a", 0.2191, 0.2773, 0.1373], ["O", "1a", 0.2939, 0.5526, 0.8727], ["O", "1a", 0.2999, 0.5591, 0.3832], ["O", "1a", 0.3417, 0.9788, 0.5006], ["O", "1a", 0.3511, 0.9564, 0.01], ["O", "1a", 0.4379, 0.7722, 0.684], ["O", "1a", 0.4612, 0.7522, 0.1928], ["O", "1a", 0.4808, 0.1815, 0.8179], ["O", "1a", 0.4924, 0.1754, 0.3099], ["O", "1a", 0.5633, 0.452, 0.5561], ["O", "1a", 0.5738, 0.4406, 0.0571], ["O", "1a", 0.7076, 0.8056, 0.8861], ["O", "1a", 0.7156, 0.8106, 0.3901], ["O", "1a", 0.7977, 0.0399, 0.1412], ["O", "1a", 0.808, 0.4504, 0.2523], ["O", "1a", 0.8265, 0.0466, 0.6458], ["O", "1a", 0.8275, 0.4453, 0.7567], ["O", "1a", 0.9671, 0.6919, 0.0608], ["O", "1a", 0.9795, 0.2852, 0.9337], ["O", "1a", 0.9858, 0.6834, 0.5573], ["O", "1a", 0.9874, 0.2875, 0.4392]], "relaxed_in": "r²SCAN", "starting_structure": "a calculated one from the Materials Project"}, "values": {"lines_allowed_by_symmetry": 111, "strongest_line_cm-1": 299, "strongest_line_percent_of_area": 8, "strongest_line_efficiency_1e-9_per_cm_per_sr": 19, "total_efficiency_1e-9_per_cm_per_sr": 230, "lines": [{"frequency_cm-1": 72, "symmetry": "A", "area_percent_of_strongest": 14, "kinetic_energy_and_motion": "In 46%, Sn 37%, O 18%"}, {"frequency_cm-1": 78, "symmetry": "A", "area_percent_of_strongest": 8, "kinetic_energy_and_motion": "In 54%, Sn 29%, O 17%"}, {"frequency_cm-1": 84, "symmetry": "A", "area_percent_of_strongest": "<1", "kinetic_energy_and_motion": "In 63%, Sn 29%"}, {"frequency_cm-1": 87, "symmetry": "A", "area_percent_of_strongest": "<1", "kinetic_energy_and_motion": "In 62%, Sn 28%"}, {"frequency_cm-1": 97, "symmetry": "A", "area_percent_of_strongest": 21, "kinetic_energy_and_motion": "In 51%, Sn 35%"}, {"frequency_cm-1": 100, "symmetry": "A", "area_percent_of_strongest": 13, "kinetic_energy_and_motion": "In 68%, Sn 24%"}, {"frequency_cm-1": 102, "symmetry": "A", "area_percent_of_strongest": 6, "kinetic_energy_and_motion": "In 74%, Sn 17%"}, {"frequency_cm-1": 104, "symmetry": "A", "area_percent_of_strongest": 17, "kinetic_energy_and_motion": "In 56%, Sn 33%"}, {"frequency_cm-1": 107, "symmetry": "A", "area_percent_of_strongest": 3, "kinetic_energy_and_motion": "In 62%, Sn 26%"}, {"frequency_cm-1": 111, "symmetry": "A", "area_percent_of_strongest": 6, "kinetic_energy_and_motion": "In 53%, Sn 30%, O 17%"}, {"frequency_cm-1": 115, "symmetry": "A", "area_percent_of_strongest": 5, "kinetic_energy_and_motion": "In 50%, Sn 28%, O 22%"}, {"frequency_cm-1": 117, "symmetry": "A", "area_percent_of_strongest": 15, "kinetic_energy_and_motion": "In 53%, Sn 28%, O 18%"}, {"frequency_cm-1": 122, "symmetry": "A", "area_percent_of_strongest": 6, "kinetic_energy_and_motion": "Sn 41%, In 38%, O 22%"}, {"frequency_cm-1": 126, "symmetry": "A", "area_percent_of_strongest": 3, "kinetic_energy_and_motion": "In 74%"}, {"frequency_cm-1": 132, "symmetry": "A", "area_percent_of_strongest": 92, "kinetic_energy_and_motion": "In 48%, Sn 37%"}, {"frequency_cm-1": 136, "symmetry": "A", "area_percent_of_strongest": 9, "kinetic_energy_and_motion": "In 46%, Sn 29%, O 25%"}, {"frequency_cm-1": 141, "symmetry": "A", "area_percent_of_strongest": 11, "kinetic_energy_and_motion": "In 61%, O 25%"}, {"frequency_cm-1": 146, "symmetry": "A", "area_percent_of_strongest": 3, "kinetic_energy_and_motion": "In 52%, Sn 40%"}, {"frequency_cm-1": 151, "symmetry": "A", "area_percent_of_strongest": 1, "kinetic_energy_and_motion": "In 45%, O 39%, Sn 16%"}, {"frequency_cm-1": 155, "symmetry": "A", "area_percent_of_strongest": 2, "kinetic_energy_and_motion": "In 60%, Sn 25%"}, {"frequency_cm-1": 158, "symmetry": "A", "area_percent_of_strongest": 1, "kinetic_energy_and_motion": "In 40%, Sn 37%, O 23%"}, {"frequency_cm-1": 161, "symmetry": "A", "area_percent_of_strongest": 5, "kinetic_energy_and_motion": "O 44%, Sn 29%, In 27%"}, {"frequency_cm-1": 169, "symmetry": "A", "area_percent_of_strongest": 7, "kinetic_energy_and_motion": "In 62%, O 23%"}, {"frequency_cm-1": 172, "symmetry": "A", "area_percent_of_strongest": 7, "kinetic_energy_and_motion": "In 50%, Sn 28%, O 22%"}, {"frequency_cm-1": 175, "symmetry": "A", "area_percent_of_strongest": 8, "kinetic_energy_and_motion": "In 59%, Sn 24%, O 16%"}, {"frequency_cm-1": 178, "symmetry": "A", "area_percent_of_strongest": 5, "kinetic_energy_and_motion": "Sn 41%, In 35%, O 24%"}, {"frequency_cm-1": 180, "symmetry": "A", "area_percent_of_strongest": 2, "kinetic_energy_and_motion": "Sn 57%, O 22%, In 21%"}, {"frequency_cm-1": 184, "symmetry": "A", "area_percent_of_strongest": 8, "kinetic_energy_and_motion": "In 52%, Sn 31%, O 17%"}, {"frequency_cm-1": 188, "symmetry": "A", "area_percent_of_strongest": 3, "kinetic_energy_and_motion": "In 57%, Sn 31%"}, {"frequency_cm-1": 190, "symmetry": "A", "area_percent_of_strongest": 2, "kinetic_energy_and_motion": "Sn 51%, In 35%"}, {"frequency_cm-1": 196, "symmetry": "A", "area_percent_of_strongest": 3, "kinetic_energy_and_motion": "In 42%, Sn 37%, O 20%"}, {"frequency_cm-1": 203, "symmetry": "A", "area_percent_of_strongest": 4, "kinetic_energy_and_motion": "In 45%, Sn 32%, O 24%"}, {"frequency_cm-1": 206, "symmetry": "A", "area_percent_of_strongest": 1, "kinetic_energy_and_motion": "Sn 38%, In 34%, O 28%"}, {"frequency_cm-1": 212, "symmetry": "A", "area_percent_of_strongest": 3, "kinetic_energy_and_motion": "Sn 43%, O 31%, In 26%"}, {"frequency_cm-1": 216, "symmetry": "A", "area_percent_of_strongest": 7, "kinetic_energy_and_motion": "Sn 36%, O 34%, In 31%"}, {"frequency_cm-1": 226, "symmetry": "A", "area_percent_of_strongest": 14, "kinetic_energy_and_motion": "In 39%, Sn 38%, O 23%"}, {"frequency_cm-1": 227, "symmetry": "A", "area_percent_of_strongest": 14, "kinetic_energy_and_motion": "In 56%, O 25%, Sn 19%"}, {"frequency_cm-1": 230, "symmetry": "A", "area_percent_of_strongest": 8, "kinetic_energy_and_motion": "In 60%, Sn 23%, O 17%"}, {"frequency_cm-1": 231, "symmetry": "A", "area_percent_of_strongest": 14, "kinetic_energy_and_motion": "In 44%, O 30%, Sn 27%"}, {"frequency_cm-1": 240, "symmetry": "A", "area_percent_of_strongest": 1, "kinetic_energy_and_motion": "In 50%, O 34%, Sn 16%"}, {"frequency_cm-1": 255, "symmetry": "A", "area_percent_of_strongest": 2, "kinetic_energy_and_motion": "Sn 46%, O 40%"}, {"frequency_cm-1": 265, "symmetry": "A", "area_percent_of_strongest": 4, "kinetic_energy_and_motion": "Sn 47%, O 33%, In 20%"}, {"frequency_cm-1": 267, "symmetry": "A", "area_percent_of_strongest": 17, "kinetic_energy_and_motion": "O 46%, Sn 35%, In 19%"}, {"frequency_cm-1": 270, "symmetry": "A", "area_percent_of_strongest": 19, "kinetic_energy_and_motion": "O 65%, In 20%"}, {"frequency_cm-1": 274, "symmetry": "A", "area_percent_of_strongest": 14, "kinetic_energy_and_motion": "O 43%, Sn 32%, In 25%"}, {"frequency_cm-1": 280, "symmetry": "A", "area_percent_of_strongest": 6, "kinetic_energy_and_motion": "O 69%, Sn 21%"}, {"frequency_cm-1": 285, "symmetry": "A", "area_percent_of_strongest": 26, "kinetic_energy_and_motion": "O 74%, Sn 18%"}, {"frequency_cm-1": 286, "symmetry": "A", "area_percent_of_strongest": 21, "kinetic_energy_and_motion": "O 70%, Sn 17%"}, {"frequency_cm-1": 289, "symmetry": "A", "area_percent_of_strongest": 6, "kinetic_energy_and_motion": "O 65%, Sn 24%"}, {"frequency_cm-1": 295, "symmetry": "A", "area_percent_of_strongest": 15, "kinetic_energy_and_motion": "O 70%, Sn 23%"}, {"frequency_cm-1": 299, "symmetry": "A", "area_percent_of_strongest": 100, "kinetic_energy_and_motion": "O 81%"}, {"frequency_cm-1": 312, "symmetry": "A", "area_percent_of_strongest": 30, "kinetic_energy_and_motion": "O 83%"}, {"frequency_cm-1": 317, "symmetry": "A", "area_percent_of_strongest": 17, "kinetic_energy_and_motion": "O 84%"}, {"frequency_cm-1": 320, "symmetry": "A", "area_percent_of_strongest": 10, "kinetic_energy_and_motion": "O 89%; stretches In–O"}, {"frequency_cm-1": 323, "symmetry": "A", "area_percent_of_strongest": 42, "kinetic_energy_and_motion": "O 86%"}, {"frequency_cm-1": 326, "symmetry": "A", "area_percent_of_strongest": 16, "kinetic_energy_and_motion": "O 91%; stretches In–O"}, {"frequency_cm-1": 330, "symmetry": "A", "area_percent_of_strongest": 56, "kinetic_energy_and_motion": "O 92%; stretches In–O"}, {"frequency_cm-1": 341, "symmetry": "A", "area_percent_of_strongest": 48, "kinetic_energy_and_motion": "O 93%; stretches In–O"}, {"frequency_cm-1": 349, "symmetry": "A", "area_percent_of_strongest": 10, "kinetic_energy_and_motion": "O 92%; stretches In–O"}, {"frequency_cm-1": 353, "symmetry": "A", "area_percent_of_strongest": 14, "kinetic_energy_and_motion": "O 93%; stretches In–O and Sn–O"}, {"frequency_cm-1": 360, "symmetry": "A", "area_percent_of_strongest": 8, "kinetic_energy_and_motion": "O 89%; stretches In–O"}, {"frequency_cm-1": 366, "symmetry": "A", "area_percent_of_strongest": 2, "kinetic_energy_and_motion": "O 90%; stretches In–O"}, {"frequency_cm-1": 368, "symmetry": "A", "area_percent_of_strongest": 3, "kinetic_energy_and_motion": "O 89%"}, {"frequency_cm-1": 383, "symmetry": "A", "area_percent_of_strongest": 7, "kinetic_energy_and_motion": "O 96%; stretches In–O"}, {"frequency_cm-1": 395, "symmetry": "A", "area_percent_of_strongest": 8, "kinetic_energy_and_motion": "O 96%; stretches In–O"}, {"frequency_cm-1": 402, "symmetry": "A", "area_percent_of_strongest": 15, "kinetic_energy_and_motion": "O 93%; stretches In–O"}, {"frequency_cm-1": 406, "symmetry": "A", "area_percent_of_strongest": 9, "kinetic_energy_and_motion": "O 93%; stretches In–O"}, {"frequency_cm-1": 410, "symmetry": "A", "area_percent_of_strongest": 7, "kinetic_energy_and_motion": "O 96%; stretches In–O"}, {"frequency_cm-1": 417, "symmetry": "A", "area_percent_of_strongest": 7, "kinetic_energy_and_motion": "O 92%; stretches In–O and Sn–O"}, {"frequency_cm-1": 418, "symmetry": "A", "area_percent_of_strongest": 3, "kinetic_energy_and_motion": "O 92%; stretches In–O"}, {"frequency_cm-1": 424, "symmetry": "A", "area_percent_of_strongest": 12, "kinetic_energy_and_motion": "O 94%; stretches In–O and Sn–O"}, {"frequency_cm-1": 428, "symmetry": "A", "area_percent_of_strongest": 5, "kinetic_energy_and_motion": "O 93%; stretches In–O"}, {"frequency_cm-1": 430, "symmetry": "A", "area_percent_of_strongest": 3, "kinetic_energy_and_motion": "O 94%; stretches In–O"}, {"frequency_cm-1": 446, "symmetry": "A", "area_percent_of_strongest": 2, "kinetic_energy_and_motion": "O 96%; stretches In–O"}, {"frequency_cm-1": 458, "symmetry": "A", "area_percent_of_strongest": 3, "kinetic_energy_and_motion": "O 97%; stretches In–O"}, {"frequency_cm-1": 462, "symmetry": "A", "area_percent_of_strongest": 3, "kinetic_energy_and_motion": "O 95%; stretches In–O"}, {"frequency_cm-1": 467, "symmetry": "A", "area_percent_of_strongest": 1, "kinetic_energy_and_motion": "O 94%; stretches In–O"}, {"frequency_cm-1": 474, "symmetry": "A", "area_percent_of_strongest": 2, "kinetic_energy_and_motion": "O 95%; stretches In–O"}, {"frequency_cm-1": 480, "symmetry": "A", "area_percent_of_strongest": "<1", "kinetic_energy_and_motion": "O 95%; stretches In–O"}, {"frequency_cm-1": 488, "symmetry": "A", "area_percent_of_strongest": 1, "kinetic_energy_and_motion": "O 94%; stretches In–O"}, {"frequency_cm-1": 489, "symmetry": "A", "area_percent_of_strongest": 3, "kinetic_energy_and_motion": "O 97%; stretches In–O"}, {"frequency_cm-1": 498, "symmetry": "A", "area_percent_of_strongest": 2, "kinetic_energy_and_motion": "O 95%; stretches In–O"}, {"frequency_cm-1": 506, "symmetry": "A", "area_percent_of_strongest": 3, "kinetic_energy_and_motion": "O 96%; stretches In–O and Sn–O"}, {"frequency_cm-1": 515, "symmetry": "A", "area_percent_of_strongest": 41, "kinetic_energy_and_motion": "O 98%; stretches In–O"}, {"frequency_cm-1": 519, "symmetry": "A", "area_percent_of_strongest": 9, "kinetic_energy_and_motion": "O 96%; stretches In–O"}, {"frequency_cm-1": 529, "symmetry": "A", "area_percent_of_strongest": 2, "kinetic_energy_and_motion": "O 96%; stretches In–O and Sn–O"}, {"frequency_cm-1": 531, "symmetry": "A", "area_percent_of_strongest": 2, "kinetic_energy_and_motion": "O 96%; stretches In–O and Sn–O"}, {"frequency_cm-1": 539, "symmetry": "A", "area_percent_of_strongest": 1, "kinetic_energy_and_motion": "O 97%; stretches In–O and Sn–O"}, {"frequency_cm-1": 550, "symmetry": "A", "area_percent_of_strongest": 2, "kinetic_energy_and_motion": "O 97%; stretches Sn–O and In–O"}, {"frequency_cm-1": 555, "symmetry": "A", "area_percent_of_strongest": 3, "kinetic_energy_and_motion": "O 99%; stretches In–O and Sn–O"}, {"frequency_cm-1": 565, "symmetry": "A", "area_percent_of_strongest": 6, "kinetic_energy_and_motion": "O 98%; stretches In–O and Sn–O"}, {"frequency_cm-1": 571, "symmetry": "A", "area_percent_of_strongest": 11, "kinetic_energy_and_motion": "O 98%; stretches Sn–O and In–O"}, {"frequency_cm-1": 579, "symmetry": "A", "area_percent_of_strongest": 10, "kinetic_energy_and_motion": "O 98%; stretches In–O and Sn–O"}, {"frequency_cm-1": 582, "symmetry": "A", "area_percent_of_strongest": 9, "kinetic_energy_and_motion": "O 98%; stretches In–O and Sn–O"}, {"frequency_cm-1": 587, "symmetry": "A", "area_percent_of_strongest": 25, "kinetic_energy_and_motion": "O 97%; stretches Sn–O and In–O"}, {"frequency_cm-1": 596, "symmetry": "A", "area_percent_of_strongest": 3, "kinetic_energy_and_motion": "O 96%; stretches In–O and Sn–O"}, {"frequency_cm-1": 599, "symmetry": "A", "area_percent_of_strongest": 17, "kinetic_energy_and_motion": "O 98%; stretches Sn–O and In–O"}, {"frequency_cm-1": 602, "symmetry": "A", "area_percent_of_strongest": 5, "kinetic_energy_and_motion": "O 96%; stretches In–O and Sn–O"}, {"frequency_cm-1": 611, "symmetry": "A", "area_percent_of_strongest": 4, "kinetic_energy_and_motion": "O 96%; stretches Sn–O and In–O"}, {"frequency_cm-1": 616, "symmetry": "A", "area_percent_of_strongest": 9, "kinetic_energy_and_motion": "O 97%; stretches Sn–O"}, {"frequency_cm-1": 624, "symmetry": "A", "area_percent_of_strongest": 3, "kinetic_energy_and_motion": "O 97%; stretches Sn–O"}, {"frequency_cm-1": 631, "symmetry": "A", "area_percent_of_strongest": 14, "kinetic_energy_and_motion": "O 95%; stretches Sn–O"}, {"frequency_cm-1": 638, "symmetry": "A", "area_percent_of_strongest": 4, "kinetic_energy_and_motion": "O 96%; stretches Sn–O and In–O"}, {"frequency_cm-1": 648, "symmetry": "A", "area_percent_of_strongest": 5, "kinetic_energy_and_motion": "O 98%; stretches In–O and Sn–O"}, {"frequency_cm-1": 657, "symmetry": "A", "area_percent_of_strongest": 9, "kinetic_energy_and_motion": "O 97%; stretches Sn–O and In–O"}, {"frequency_cm-1": 663, "symmetry": "A", "area_percent_of_strongest": 35, "kinetic_energy_and_motion": "O 97%; stretches Sn–O and In–O"}, {"frequency_cm-1": 669, "symmetry": "A", "area_percent_of_strongest": 28, "kinetic_energy_and_motion": "O 96%; stretches Sn–O"}, {"frequency_cm-1": 676, "symmetry": "A", "area_percent_of_strongest": 10, "kinetic_energy_and_motion": "O 98%; stretches Sn–O"}, {"frequency_cm-1": 692, "symmetry": "A", "area_percent_of_strongest": 7, "kinetic_energy_and_motion": "O 96%; stretches Sn–O"}, {"frequency_cm-1": 705, "symmetry": "A", "area_percent_of_strongest": 22, "kinetic_energy_and_motion": "O 98%; stretches Sn–O"}, {"frequency_cm-1": 714, "symmetry": "A", "area_percent_of_strongest": 14, "kinetic_energy_and_motion": "O 98%; stretches Sn–O"}], "optical_modes_by_where_symmetry_allows_them": {"Raman and infrared": "111A"}, "mean_electronic_permittivity": 4.41}, "ground_state": {"method": "r²SCAN", "program": "dft", "energy_above_hull_meV_per_atom": 39, "magnetic_order": "none"}, "notes_on_the_results": {"notes": ["The line at 132 cm⁻¹ is 92% as strong as the strongest, so a small error could make them change places.", "In the vibration at 299 cm⁻¹, with the largest move of an atom taken as 0.1 Å, the first-order changes of length include −0.04 to +0.04 Å for Sn–O (2.02 to 2.32 Å long, and changing most at 2.07) and −0.04 to +0.09 Å for In–O (2.09 to 2.49 Å long, and changing most at 2.35).", "For the three strongest lines, the sites with at least 15% of the kinetic energy are: none in the A line at 299 cm⁻¹; Sn5 (18%) and In6 (16%) in the A line at 132 cm⁻¹; O20 (21%) and O22 (17%) in the A line at 330 cm⁻¹. An element's sites are numbered in the structure's order.", "With a least direct gap of only 1.82 eV in r²SCAN, the Raman strengths are rough, and in our test a gap of 1.2 eV gave ZnO the wrong strongest line. They grow fast as a gap narrows, so any error in the gap shows in them, and a laser of 2.33 eV that is near the real gap, or above it, gives other strengths, by resonance."]}, "run_times": {"this_property": ["r²SCAN DFPT Γ-point phonons, permittivity and Born charges with their ground state (38 atoms, 40 k-points, further k-points of its own for the field's response): 16 min on 16 vCPUs (AMD EPYC).", "r²SCAN DFPT Raman tensors and χ⁽²⁾ with their ground state (38 atoms, 32 k-points, 108-point k-mesh for the density and further k-points of its own for the field's response): 1.9 h on 16 vCPUs (Intel Xeon).", "Together these used 34 vCPU-hours."]}}